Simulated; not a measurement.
{"formula": "TiRhAs", "space_group": "Pnma", "property": "vacancy", "of": {"defect": "Ti vacancy", "charge": 0}, "method": {"name": "r²SCAN supercell, relaxed in a fixed cell", "program": "dft", "known_error": "In 25 pure metals the vacancy's energy was 0.3 eV from the measured one on average and up to 1.1 eV off; no alloy or metallic compound was checked, and of magnetic compounds only two oxides, whose O vacancies were 0.3 and 0.9 eV too high."}, "notes": ["It is in a supercell of 48 atoms that repeats every 9.8 Å.", "In the compound the chemical potential of Ti is at most its element's, and wherever it is lower, the vacancy costs less by as much.", "The remaining notes are on the crystal's structure and ground state.", "A real form can lie above another if it is made at high pressure or temperature. DFT can also misrank two forms, as r²SCAN puts rutile above anatase, and hcp Co above bcc."], "caution": "The crystal's structure or ground state is in some doubt; see the notes after the results.", "values": {"formation_energy_with_its_atom_put_in_its_element_eV": 2.7, "the_same_with_no_atom_moved_eV": 2.93, "element_as": "ω-Ti (space group P6/mmm, lower in r²SCAN than its usual form)", "change_of_net_moment_muB": 0.0}, "structure": {"cell": {"a": 6.363, "b": 3.811, "c": 7.392}, "sites": [["Ti", "4c", 0.0318, 0.25, 0.1821], ["Rh", "4c", 0.1427, 0.25, 0.5643], ["As", "4c", 0.2485, 0.25, 0.8783]], "relaxed_in": "r²SCAN", "starting_structure": "a measured one from the Crystallography Open Database"}, "ground_state": {"method": "r²SCAN", "program": "dft", "energy_above_hull_meV_per_atom": 53, "magnetic_order": "none"}, "notes_on_the_results": {"notes": ["Relaxing moves the nearest atoms: 5 As by 0.07 Å inwards on average; 6 Rh by between 0.04 Å inwards and 0.07 Å outwards.", "A learned potential (PET-OMat) gave DFT its first guess, and found no other low minimum by pushing the atoms around this vacancy.", "The remaining notes are on the crystal's structure and ground state.", "The crystal lies 53 meV per atom above another structure of this formula, one from OQMD in space group F-43m.", "The ground state's bands, in r²SCAN, touch or overlap only slightly, and that functional can close a real gap."]}, "run_times": {"this_property": ["The learned potential PET-OMat, relaxations of a supercell with a vacancy (47 atoms, 1 defect position): 41 s on 16 vCPUs (Intel Xeon).", "r²SCAN relaxation in a fixed cell, 2 runs (3×3×3 k-mesh): 51 s (48 atoms, 4 steps) and 60 s (47 atoms, 5 steps) on 16 vCPUs (Intel Xeon).", "r²SCAN single point, 5 runs: from 17 s (12 atoms, 864 k-points) to 1.8 min (47 atoms, 3×3×3 k-mesh, spin-polarised) on 16 vCPUs, summing to 4.8 min.", "r²SCAN single point (12 atoms, 108 k-points): 16 s on 4 vCPUs (Intel Xeon).", "Together these used 2.0 vCPU-hours.", "Its runs, timed or not, include those on the perfect crystal, but not any shared ones behind its element's energy."]}}